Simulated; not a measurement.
{"formula": "LaVO3", "space_group": "P2_1/c", "property": "orbital make-up of the electronic states", "method": {"name": "r²SCAN+U (U = 1 eV on V), with Löwdin's projections of the states", "program": "our DFT code", "known_error": "In our tests on eleven compounds of Cr to Ni, VASP's U, which acts on other orbitals than our DFT code's, gave the d states 1 to 9 points more of the valence edge, in one made the lowest empty state another band's, and moved the d states' centre up by up to 0.4 eV and the anion's p down by up to 0.6 in the five where those were compared, while another choice of orbitals often changes a share by 10 to 60% of itself."}, "notes": ["Our DFT code projects the states on free atoms' orbitals, made orthogonal by Löwdin's method, and our own script averages over energy, so counts and shares are approximate.", "A shell's centre is the mean energy of the middle 80% of its filled states, over all its element's atoms, and its marks are the means around their 10% and 90% points. Its count includes its share of the bonds, so a formally empty shell has one too.", "What a shell has below the lowest energy that is counted, as in the 2s bands of N, O and F, is left out, so its count can be short.", "Energies are from the valence-band top, and states are counted down to −12 eV. A shell may have gaps between its marks, so its centre is a mean and needn't be a level. Weight in a distant band can pull a mark far out, and the centre too.", "The U lowers the filled states of the shell that it acts on and raises the empty ones, so these figures depend on its size.", "The shares of the highest filled and the lowest empty state are means over any states that are degenerate with them. Those within 0.3 eV can differ, since a flatter band nearby can outweigh that state.", "The rest of the states lies in shells that aren't named, such as most elements' outer s, or in no orbital, as between the atoms. Most metals' empty p shells aren't projected on, so their neighbours' counts and shares take in part of that weight.", "The d shell of La is wide enough to take in part of the neighbours' states, so its weight in the filled states can be too high.", "The f shell of La is empty in the free atom, so its count is mixed in from other states, and its weight in the filled states depends much on the projection.", "r²SCAN puts the empty f levels of La too low, so their share of the lowest empty states can be too high.", "The remaining notes are on the crystal's structure and ground state.", "In our tests on oxides, the gap in r²SCAN with a U missed measured ones by 0.5 eV on average, and was about as often too wide as too narrow.", "r²SCAN+U can choose the wrong magnetic order, or give one to a crystal that really has none.", "With a U, an order of the d orbitals can distort a crystal far more than it really does."], "caution": "The crystal's structure or ground state is in some doubt; see the notes after the results.", "values": {"filled_shells": {"La 5d": {"electrons_per_atom": 1.1, "centre_eV": -4.61, "lower_mark_eV": -5.9, "upper_mark_eV": -2.7}, "La 4f": {"electrons_per_atom": 0.2, "centre_eV": -3.55, "lower_mark_eV": -5.3, "upper_mark_eV": -1.3}, "V 3d": {"electrons_per_atom": 3.1, "centre_eV": -2.49, "lower_mark_eV": -5.6, "upper_mark_eV": -0.1}, "O 2p": {"electrons_per_atom": 4.9, "centre_eV": -4.13, "lower_mark_eV": -5.7, "upper_mark_eV": -2.6}}, "shares_within_0.3_eV_of_the_valence_band_top_percent": {"V 3d": 75, "O 2p": 21, "La 5d": 2, "La 4f": 1, "the rest": 1}, "shares_within_0.3_eV_of_the_conduction_band_bottom_percent": {"V 3d": 80, "O 2p": 12, "La 5d": 3, "La 4f": 3, "the rest": 1}, "shares_of_the_highest_filled_state_percent": {"V 3d": 69, "O 2p": 26, "La 4f": 2, "La 5d": 1, "the rest": 1}, "shares_of_the_lowest_empty_state_percent": {"V 3d": 85, "O 2p": 8, "La 5d": 3, "La 4f": 3, "the rest": 1}}, "structure": {"cell": {"a": 7.739, "b": 5.579, "c": 5.63, "beta": 90.21}, "sites": [["La", "4e", 0.2501, 0.0086, 0.4647], ["V", "2a", 0, 0, 0], ["V", "2b", 0.5, 0, 0], ["O", "4e", 0.0395, 0.2179, 0.7082], ["O", "4e", 0.25, 0.5729, 0.5134], ["O", "4e", 0.4599, 0.2096, 0.7196]], "relaxed_in": "r²SCAN+U (U = 1 eV on V)", "starting_structure": "a measured one from the Crystallography Open Database"}, "ground_state": {"method": "r²SCAN+U", "program": "our DFT code", "energy_above_hull_meV_per_atom": 0, "magnetic_order": "antiferromagnetic"}, "notes_on_the_results": {"notes": ["The remaining notes are on the crystal's structure and ground state.", "The crystal's structure is within 0.1 Å of space group Pnma.", "The crystal's relaxation began in space group Pnma with 20 atoms in the primitive cell, and didn't keep that symmetry.", "The lowest calculated mixture of competing phases rests on the fitted energy of V, with which that metal's compounds are usually off by 0.1 eV for each of its atoms, and seldom by over 0.3. Alloys and other metal-rich compounds of V are left out in r²SCAN+U, and one of them might lower the mixture.", "The electrons with a U may settle in several states, and this is the lowest that a search found in this cell."]}, "run_times": {"this_property": ["Our DFT code, r²SCAN+U single point with density of states (20 atoms, 100 k-points, 700-point k-mesh for the density of states, spin-polarised): 3.4 min on 16 vCPUs (Intel Xeon)."]}}